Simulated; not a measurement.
{"formula": "Ti8C5", "space_group": "R-3m", "property": "vacancy", "of": {"defect": "C vacancy", "site": ["C", "3b", 0, 0, 0.5], "charge": 0}, "method": {"name": "r²SCAN supercell, relaxed in a fixed cell", "program": "dft", "known_error": "In 25 pure metals the vacancy's energy was 0.3 eV from the measured one on average and up to 1.1 eV off; no alloy or metallic compound was checked, and of magnetic compounds only two oxides, whose O vacancies were 0.3 and 0.9 eV too high."}, "notes": ["It is in a supercell of 78 atoms that repeats every 10.5 Å.", "In the compound the chemical potential of C is at most its element's, and wherever it is lower, the vacancy costs less by as much.", "An element's sites are numbered in the order in which the structure lists them."], "caution": "The crystal's structure or ground state is in some doubt; see the notes after the results.", "structure": {"cell": {"a": 6.121, "c": 14.852}, "sites": [["Ti", "6c", 0, 0, 0.2442], ["Ti", "18h", 0.162, 0.838, 0.0877], ["C", "3a", 0, 0, 0], ["C", "3b", 0, 0, 0.5], ["C", "9d", 0.5, 0, 0.5]], "relaxed_in": "r²SCAN", "starting_structure": "a calculated one from the Materials Project"}, "values": {"formation_energy_with_its_atom_put_in_its_element_eV": 1.95, "the_same_with_no_atom_moved_eV": 2.28, "element_as": "graphite (space group P6_3/mmc)", "change_of_net_moment_muB": 0.0}, "ground_state": {"method": "r²SCAN", "program": "dft", "energy_above_hull_meV_per_atom": 21, "magnetic_order": "none"}, "notes_on_the_results": {"notes": ["Of the sites that DFT relaxed, the cheapest is C2.", "Relaxing moves the nearest atoms: 6 Ti by 0.08 Å outwards on average.", "A learned potential (PET-OMat) gave DFT its first guesses, and found no other low minimum by pushing the atoms around this vacancy. Also relaxed: C1, 0.14 eV higher (its largest move is Ti's 0.09 Å); C3, 1.18 eV higher (its largest move is Ti's 0.06 Å). Part of that comparison is only on the relaxation's coarser k-points.", "The remaining notes are on the crystal's structure and ground state.", "Learned potentials relaxed some other structures of this formula and put them higher, and DFT didn't calculate them, so one may still be lower."]}, "run_times": {"this_property": ["The learned potential PET-OMat, relaxations of a supercell with a vacancy (77 atoms, 3 defect positions): 37 s on 16 vCPUs (AMD EPYC).", "r²SCAN relaxation in a fixed cell, 4 runs (3×3×3 k-mesh, 4 steps): from 41 s to 55 s (both of those: 77 atoms) on 16 vCPUs (AMD EPYC), summing to 3.0 min.", "r²SCAN single point, 12 runs: from 22 s (13 atoms, 1,080 k-points) to 2.6 min (77 atoms, 180 k-points) on 16 vCPUs (AMD EPYC), summing to 15 min.", "r²SCAN single point (13 atoms, 162 k-points): 11 s on 4 vCPUs (AMD EPYC).", "Together these used 5.0 vCPU-hours.", "Its runs, timed or not, include those on the perfect crystal, but not any shared ones behind its element's energy."]}}